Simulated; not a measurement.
{"formula": "GeBr2", "space_group": "P2_1/c", "property": "orbital make-up of the electronic states", "method": {"name": "r²SCAN+rVV10, with Löwdin's projections of the states", "program": "our DFT code", "known_error": "In our tests on 61 crystals, our DFT code and VASP agreed within 0.05 eV on a centre and 1 point on a share nine times in ten, but another choice of orbitals often changes a share by 10 to 60% of itself, and typically moves a centre by 0.1 eV, or by 0.3 for an early metal's d and 0.7 for a metal's p."}, "notes": ["Our DFT code projects the states on free atoms' orbitals, made orthogonal by Löwdin's method, and our own script averages over energy, so counts and shares are approximate.", "A shell's centre is the mean energy of the middle 80% of its filled states, over all its element's atoms, and its marks are the means around their 10% and 90% points. Its count includes its share of the bonds, so a formally empty shell has one too.", "Energies are from the valence-band top, and states are counted down to −17 eV. A shell may have gaps between its marks, so its centre is a mean and needn't be a level. Weight in a distant band can pull a mark far out, and the centre too.", "The shares of the highest filled and the lowest empty state are means over any states that are degenerate with them. Those within 0.3 eV can differ, since a flatter band nearby can outweigh that state.", "The rest of the states lies in shells that aren't named, such as most elements' outer s, or in no orbital, as between the atoms.", "These states are calculated without spin–orbit coupling, which would split Br 4p.", "The remaining notes are on the crystal's structure and ground state.", "The gap of a halide in r²SCAN+rVV10 is typically 25 to 35% too narrow, by our tests."], "structure": {"cell": {"a": 11.691, "b": 9.024, "c": 6.934, "beta": 102.36}, "sites": [["Ge", "4e", 0.0103, 0.1286, 0.2738], ["Ge", "4e", 0.4519, 0.155, 0.7144], ["Br", "4e", 0.1141, 0.6674, 0.603], ["Br", "4e", 0.1398, 0.0605, 0.678], ["Br", "4e", 0.3375, 0.1204, 0.2629], ["Br", "4e", 0.4019, 0.7017, 0.4411]], "relaxed_in": "r²SCAN+rVV10", "starting_structure": "a measured one from the Crystallography Open Database"}, "values": {"filled_shells": {"Ge 4s": {"electrons_per_atom": 1.9, "centre_eV": -5.87, "lower_mark_eV": -9.3, "upper_mark_eV": -0.4}, "Ge 4p": {"electrons_per_atom": 1.7, "centre_eV": null, "lower_mark_eV": null, "upper_mark_eV": -1.0}, "Br 4p": {"electrons_per_atom": 5.2, "centre_eV": -2.04, "lower_mark_eV": -4.4, "upper_mark_eV": -0.6}}, "shares_within_0.3_eV_of_the_valence_band_top_percent": {"Br 4p": 71, "Ge 4s": 21, "Ge 4p": 8, "the rest": 1}, "shares_within_0.3_eV_of_the_conduction_band_bottom_percent": {"Ge 4p": 74, "Br 4p": 11, "Ge 4s": 1, "the rest": 13}, "shares_of_the_highest_filled_state_percent": {"Br 4p": 70, "Ge 4s": 20, "Ge 4p": 9, "the rest": 1}, "shares_of_the_lowest_empty_state_percent": {"Ge 4p": 76, "Br 4p": 8, "Ge 4s": 1, "the rest": 15}}, "ground_state": {"method": "r²SCAN+rVV10", "program": "our DFT code", "energy_above_hull_meV_per_atom": 0, "magnetic_order": "none"}, "notes_on_the_results": {"notes": ["Part of Ge 4p lies far down, among the s bands, which pull its lower mark down to −13.5 eV, and can pull its centre too, which comes out at −3.79 eV, so neither is given as a value."]}, "run_times": {"this_property": ["Our DFT code, r²SCAN+rVV10 single point with density of states (24 atoms, 36 k-points, 240-point k-mesh for the density of states): 76 s on 16 vCPUs (AMD EPYC)."]}}